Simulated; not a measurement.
{"formula": "GdRh", "space_group": "Pm-3m", "property": "magnetic ground state among collinear orders", "method": {"name": "r²SCAN", "program": "dft", "known_error": "On compounds whose moments are Gd's in our tests, it told rightly whether a magnet has a net moment or is an antiferromagnet in 74 of 88, and gave a net moment to 14 of the 68 antiferromagnets. Its competing phases and elements may have used one too. Put on one zero, their energies agreed within 0.13 meV per atom in nine of ten, but about one magnetic run in fifty ended in another state."}, "notes": ["The moments are spins alone, and a site's is that within a sphere whose radius is about 0.4 of its atom's shortest bond.", "The polarisation is averaged over about 0.1 eV.", "r²SCAN can give a metal moments that are too large, or that the real one lacks, and can choose the wrong order."], "caution": "Some of these results are doubtful; see the notes after them.", "structure": {"cell": {"a": 3.447}, "sites": [["Gd", "1a", 0, 0, 0], ["Rh", "1b", 0.5, 0.5, 0.5]], "relaxed_in": "r²SCAN", "starting_structure": "a measured one from the Crystallography Open Database"}, "values": {"magnetic_order": "ferromagnetic", "kind_of_order_is_decided_in_this_method": true, "net_moment_μB_per_formula_unit": 6.95, "magnetisation_T": 1.98, "site_moments_μB": {"Gd": 7.08, "Rh": -0.35}, "spin_polarisation_at_fermi_level_percent": 1, "list_of_orders": [{"order": "parallel spins", "energy_meV_per_magnetic_atom": 0}, {"order": "spins opposed in 1/3 of the Gd–Gd pairs at 3.45 Å (no moment on Rh)", "energy_meV_per_magnetic_atom": 13.3}, {"order": "spins opposed in 2/3 of the Gd–Gd pairs at 3.45 Å (no moment on Rh)", "energy_meV_per_magnetic_atom": 13.7}]}, "measured": ["The measured magnetic order is ferromagnetic, at 4.2 K, by magnetic measurements (Dormann and Buschow, Journal of Applied Physics, 1976).", "A real order can be non-collinear, or repeat over a longer distance than any of the few arrangements that are calculated.", "Measured on GdRh (phase not stated): saturation moment per atom 3.3 μB (4.2 K)."], "ground_state": {"method": "r²SCAN", "program": "dft", "energy_above_hull_meV_per_atom": 0}, "notes_on_the_results": {"notes": ["By their coarse meshes of k-points, the list's energies can be several meV off.", "Learned potentials relaxed some other structures of this formula and put them higher, and DFT didn't calculate them, so one may still be lower.", "The opposed moments on Rh are too small to count in the order's name, and over 0.5 μB they would make it ferrimagnetic.", "This is the lowest state found from nine collinear starts. The list's distances and energies, per Gd, are from rougher runs with fewer k-points, on the structure relaxed from parallel spins. With the two compared states relaxed and with the full k-points, the best other state lies 11.3 meV per Gd higher. The list leaves out further states, from +18.9 up."]}}